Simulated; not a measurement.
{"what": "Modifying a surface, as before an etch: added H, on Ge(110), with one H on each top Ge atom", "coverage": "6 H atoms in the cell, which is 4.4 per nm², or 1 for each (1×1) cell of the unreconstructed face", "series": "The coverage changes, through 2, 4, 6, 8 and 12 in the cell.", "method": "Plane-wave PAW DFT in our DFT code, with a smooth cutoff centred on 570 eV, a Γ-centred 3×3 mesh, a dipole correction, and Gaussian smearing of 0.02 eV, extrapolated to zero. Slabs and gases were relaxed in r²SCAN+rVV10. RPBE, rev-vdW-DF2 and HSE06 are single points on the r²SCAN+rVV10 structures and lattice, and of those only rev-vdW-DF2 has dispersion. The cell keeps the untreated lattice, so a modified layer can be strained. Energies have no zero-point, thermal or spin–orbit terms, and none is a barrier. Each slab's energy had a search for lower electronic states, spin-polarised ones included (a lighter one in HSE06). Each gas is the lowest of a few shapes, in each functional's own lowest spin, which needn't be the measured ground state.", "starting_surface": "Ge₆₀H₂₄, over 135.8 Å². The slab was cut from the bulk crystal, with 5 atomic layers and an H-capped back. The lowest layer and its H are held.", "search": "Basin hopping with short anneals, on the learned potentials PET-MAD-XS and PET-MAD-S (1.6), which have no spin, tried 9,298 structures, with the added atoms on the surface, in its bonds and beneath it. From the lowest, 400 more were tried on another learned potential. The lowest structures on like materials and at a neighbouring coverage (after a further search) were also tried here, first on a learned potential. The structure shown was missed by this coverage's own search, and found by a further search from a neighbouring coverage's lowest. The surface's own atoms could move, but none was added or lost. A structure didn't count if a molecule had come off (but for a hydride that hydrogen bonds hold), if two like added atoms had bonded, if one lay among the held atoms, or if it stood over 6 Å above the starting top. DFT calculated 21 of them and relaxed 10, with PET-MAD-S choosing the optimiser's steps. The lowest in this cell needn't be the real surface's form, nor one that it can reach.", "known_errors": "This kind's check against measurements passed for structures, and missed for energies and levels. In r²SCAN+rVV10, 25 bond lengths of adatoms on metals, Si and Ge were off by a mean 1.3% (0.03 Å), and the commonest site was right in all 30 layers, though for I on Ni(100) the lowest structure was a rebuilt one, and not the measured overlayer. It overbound H, O, Cl and I on metals by a mean 12% of the bond to the free atom (0.41 eV in 14 cases, against a mark of 8%), and by 28% in the four with a halogen. On those 14, rev-vdW-DF2 erred by 12% and RPBE by 5%. They take the lowest calculated coverage, which can be below the measured one. In r²SCAN+rVV10, eight changes of a work function, ionisation energy or electron affinity were off by a mean 38% (0.51 eV, against a mark of 25%), and 11 of 12 measured signs were right. The largest error was 87% (2.6 eV), for O on diamond, where the search found a rebuilt layer that the real surface needn't have. No binding energy was checked on a semiconductor. Against nine measured enthalpies of reactions among main-group gases, the bare electronic energies were off by a mean 2% (0.16 eV) in r²SCAN+rVV10, 8% in RPBE, 5% in rev-vdW-DF2 and 2% in HSE06. Against four of tungsten's fluorides, which also lack spin–orbit coupling, r²SCAN+rVV10 overbound by a mean 7% (0.9 eV). Removal energies haven't been checked against measurements, and aren't etch rates. They can jump by several eV between coverages, with how well the hole heals. Of about 1,600 whose remaining atoms another calculation also reached, a fifth were over 10% lower with the rest in its lowest known form. RPBE's removal energies can be far below the others'. In one test each on Si, TiN and HfO₂, relaxing the slabs in RPBE at its own volume raised them by 1, 5 and 19% (up to 0.65 eV), which closed under a fifth of that difference. A second search, twice as hard and from another seed, ended over 0.05 eV a cell above or below the first in 3 of 78 plain overlayers, and in 33 of 76 rebuilt layers. Those 33 differed by a median 3% of the mean reaction energy (0.04 eV), and four by over 10%. On the same structures and one k-point, VASP differed from our DFT code by a mean 0.7% in both 173 reaction energies (0.01 eV) and 100 removal energies (0.03 eV). Lower structures can still have been missed. A rebuilt layer's shift of levels depends on the structure that its search ended in, which all the methods share. In 76 such layers a second search moved it by a mean 22% (0.24 eV) in r²SCAN+rVV10, and by up to 2 eV, with a change of sign. It moved 78 plain overlayers' shifts by a mean 4%, and seven of those by 0.05 to 0.5 eV.", "lowest_structure_in_r²SCAN+rVV10": "Back bonds broken in the cell: 5. Added atoms that lie beneath a neighbour: 0. Atoms other than H, N, O, S and halogens that lie over 1.2 Å from the starting places that they best match: 2 Ge (up to 4.9 Å; 2 lifted by over 1.5 Å, and at most 2.1). New bonds among the surface's own atoms: 2 Ge–Ge.", "reaction_energies_eV (negative is downhill)": [{"reaction": "1/2 H₂(g) → H(surface)", "mean_from_the_starting_surface": {"r²SCAN+rVV10": 0.17, "RPBE": 0.22, "rev-vdW-DF2": 0.19, "HSE06": 0.16}, "methods_on_its_sign": "they agree", "mean_from_4_to_6_in_the_cell": {"r²SCAN+rVV10": 0.12, "RPBE": 0.13, "rev-vdW-DF2": 0.14, "HSE06": 0.1}}, {"reaction": "H(g) → H(surface)", "mean_from_the_starting_surface": {"r²SCAN+rVV10": -2.17, "RPBE": -2.07, "rev-vdW-DF2": -2.24, "HSE06": -2.11}, "methods_on_its_sign": "they agree"}], "taking_off_an_atom": {"about": "The energy to take one atom of the surface into the gas, alone or with ligands from within 5 Å. PET-MAD-S ranked up to 12 unlike atoms that have enough within that reach, mostly with only their own and the nearest others, and DFT relaxed what the easiest of those left behind. That had no further search, so each value is an upper bound on its reaction's energy in this cell. A lone atom was taken from a modified site. Bonds and moves are net changes, since a like atom can drop into the hole. Only these products were tried.", "from_this_surface": [{"leaves_as": "GeH₃(g)", "its_unpaired_electrons_in_r²SCAN+rVV10": 1, "energy_eV": {"r²SCAN+rVV10": 2.67, "RPBE": 2.08, "rev-vdW-DF2": 2.59, "HSE06": 2.51}, "methods_on_the_sign": "they agree", "bonds_cut": {"Ge–Ge": 1}, "its_ligands": "It had 3 of its 3 ligands already.", "atoms_tried": 12, "largest_move_of_the_rest_Å": 0.63}, {"leaves_as": "GeH₂(g)", "its_unpaired_electrons_in_r²SCAN+rVV10": 0, "energy_eV": {"r²SCAN+rVV10": 2.39, "RPBE": 1.72, "rev-vdW-DF2": 2.13, "HSE06": 2.09}, "methods_on_the_sign": "they agree", "bonds_cut": {"Ge–Ge": 1, "Ge–H": 1}, "net_bonds_gained_by_the_rest": {"Ge–H": 1}, "its_ligands": "It had 2 of its 2 ligands already.", "atoms_tried": 12, "largest_move_of_the_rest_Å": 1.97}, {"leaves_as": "GeH₄(g)", "its_unpaired_electrons_in_r²SCAN+rVV10": 0, "energy_eV": {"r²SCAN+rVV10": 2.02, "RPBE": 1.06, "rev-vdW-DF2": 1.53, "HSE06": 1.83}, "methods_on_the_sign": "they agree", "bonds_cut": {"Ge–Ge": 1, "Ge–H": 1}, "its_ligands": "It had 3 of its 4 ligands, and took 1 from other atoms.", "atoms_tried": 12, "largest_move_of_the_rest_Å": 1.95, "with_the_rest_in_its_lowest_known_form": {"about": "Another calculation reached a lower structure of the remaining atoms, by taking GeF₂ off the surface with added HF (2 in the cell), in another structure of that surface. Getting there from this one may take several hops, which weren't calculated.", "energy_eV": {"r²SCAN+rVV10": 0.21, "RPBE": -0.04, "rev-vdW-DF2": 0.24, "HSE06": 0.03}}}], "from_the_starting_surface": [{"leaves_as": "GeH(g)", "its_unpaired_electrons_in_r²SCAN+rVV10": 1, "energy_eV": {"r²SCAN+rVV10": 5.27, "RPBE": 4.0, "rev-vdW-DF2": 4.51, "HSE06": 5.09}, "methods_on_the_sign": "they agree", "bonds_cut": {"Ge–Ge": 3}, "net_bonds_gained_by_the_rest": {"Ge–Ge": 2}, "its_ligands": "It had 1 of its 1 ligand already.", "atoms_tried": 2, "largest_move_of_the_rest_Å": 1.29, "doubts": ["Some of these results are doubtful; see the notes after them."], "notes_on_the_results": {"doubts": ["It has little or no gap in r²SCAN+rVV10, and the mesh was chosen for a slab with one."]}}]}, "the_modified_layer": {"about": "All in r²SCAN+rVV10, as means over each group. For the surface's own atoms, two numbers are the values before and after the modification. Bonds are judged by distance. A back bond joins two of the starting surface's atoms, other than H and terminal groups, and counts as broken once it's 25% longer or another atom has gone into it. ICOHP (more negative for a stronger covalent bond, and not a bond energy) and the bond order ICOBI come from our DFT code's own, still provisional projection, and compare only between bonds of the same elements. Bader's charges are left out where their basins are in doubt. Löwdin's depend on the projection, and show only trends.", "added_atoms": [{"atoms": "6 H, bonded to 1 Ge", "height_over_those_Å": 0.91, "Bader_charge_e": -0.31, "Löwdin_charge_e": -0.03, "H–Ge": {"length_Å": 1.532, "ICOHP_eV": -6.04, "ICOBI": 0.94}}], "lowest_and_highest_added_atom_over_the_starting_top_Å": [-2.0, 1.96], "mean_distance_to_the_nearest_like_added_atom_Å": {"H": 2.32}, "the_surface's_atoms": [{"atoms": "4 Ge, bonded to 1 H of the added atoms", "rise_Å": 0.04, "Bader_charge_e": [0.16, 0.47], "change_of_Löwdin_charge_e": 0.06, "back_bonds_an_atom": {"before": 3.5, "kept": 2.5, "broken": 1.0}, "kept_back_bonds": {"to": "Ge", "length_Å": [2.441, 2.434], "ICOHP_eV": [-5.29, -5.32], "ICOBI": [0.904, 0.918]}}, {"atoms": "2 lifted Ge, bonded to 1 H of the added atoms", "rise_Å": 2.12, "Bader_charge_e": [0.31, 0.97], "change_of_Löwdin_charge_e": 0.17, "back_bonds_an_atom": {"before": 3.0, "kept": 0.0, "broken": 3.0, "new": {"Ge": 1.0}}}], "broken_back_bonds_in_the_cell": 5}, "levels_eV": {"about": "The edges are the highest filled and lowest empty levels on the mesh, from the vacuum over the top face. The whole slab's are often states of its untreated back, so the upper half's take only levels with a third or more of their weight above about the starting slab's middle, and can jump by 1 eV or more as a level crosses that share. They are a thin slab's, which may be surface states, and aren't the bulk's ionisation energy or electron affinity.", "edges": {"r²SCAN+rVV10": {"before": {"whole_slab": [-4.43, -3.41], "upper_half": [-4.43, -3.41]}, "after": {"whole_slab": [-4.49, -3.35], "upper_half": [-4.49, -3.35]}}, "HSE06": {"before": {"whole_slab": [-4.59, -3.19], "upper_half": [-4.59, -3.19]}, "after": {"whole_slab": [-4.67, -3.14], "upper_half": [-4.67, -3.14]}}}, "rise_of_the_vacuum_level_over_the_held_atoms'_potential": {"r²SCAN+rVV10": 0.02, "RPBE": 0.03, "rev-vdW-DF2": 0.03, "HSE06": 0.04}}, "other_structures": {"others_that_r²SCAN+rVV10_relaxed_to_within_0.01_to_0.2_eV_a_cell": 1, "some_with_other_sites_or_bonds (which needn't be the next lowest)": [{"r²SCAN+rVV10_energy_above_this_one_eV_a_cell": 0.1, "added_atoms": "6 H bonded to 1 Ge. Broken bonds of the surface's own: 4. New ones: 1."}]}, "structure": {"about": "Relaxed in r²SCAN+rVV10, in Cartesian Å, and without its 48 deepest atoms.", "cell": [[12.0, 0.0, 0.0], [0.0, 11.313, 0.0], [0.0, 0.0, 30.0]], "added": ["H 1.47 1.11 14.41", "H 10.86 0.87 14.31", "H 0.81 7.53 11.70", "H 9.17 8.01 11.70", "H 11.93 9.07 10.46", "H 10.06 6.47 10.45"], "others": ["H 8.55 0.12 13.85", "H 3.55 11.28 13.72", "Ge 2.09 0.23 13.33", "Ge 9.97 0.17 13.29", "H 1.34 10.22 13.27", "H 10.48 10.06 13.09", "H 4.04 9.30 12.45", "H 5.99 0.56 12.44", "H 4.02 3.70 12.44", "H 7.99 3.72 12.44", "H 6.00 6.18 12.43", "H 12.00 3.71 12.43", "H 2.49 5.86 12.41", "H 7.46 9.65 12.39", "Ge 2.14 6.87 11.31", "Ge 7.84 8.65 11.30", "Ge 2.01 1.43 11.22", "Ge 10.00 1.43 11.22", "Ge 4.00 8.43 11.19", "Ge 6.00 1.44 11.18", "Ge 8.00 2.82 11.18", "Ge 0.00 2.81 11.18", "Ge 6.01 7.07 11.17", "Ge 4.01 2.83 11.17", "Ge 2.00 0.00 9.24", "Ge 3.99 9.89 9.23", "Ge 9.98 0.02 9.22", "Ge 7.99 9.91 9.22", "Ge 2.00 5.65 9.22", "Ge 5.99 11.31 9.22", "Ge 8.01 4.24 9.21", "Ge 4.01 4.25 9.20", "Ge 6.02 5.66 9.20", "Ge 0.02 4.22 9.20", "Ge 11.98 9.94 9.19", "Ge 10.02 5.61 9.17"]}, "run_times": ["r²SCAN+rVV10 relaxation of the starting surface in our DFT code, with other functionals' single points (84 atoms): 1,181 s on 16 vCPUs (AMD EPYC).", "r²SCAN+rVV10 relaxations of a gas in our DFT code, with other functionals' single points, 6 runs (1 to 5 atoms): 29 to 582 s each on 8 vCPUs (AMD EPYC, Intel Xeon).", "relaxations with the treatment undone, on the learned potential PET-MAD-S (1.6): 20 s on 16 vCPUs (AMD EPYC 9755).", "r²SCAN+rVV10 relaxations of the surfaces that products leave behind, in our DFT code, with other functionals' single points (82 atoms): 1,580 s on 16 vCPUs (AMD EPYC).", "HSE06 single points in our DFT code, from r²SCAN+rVV10's states, 2 runs (84 to 90 atoms): 108 to 204 s each on one H100.", "a look for atoms to remove, on the learned potential PET-MAD-S (1.6): 17 s on 16 vCPUs (Intel Xeon).", "basin hopping on the learned potentials PET-MAD-XS and PET-MAD-S (1.6), 4 runs (90 atoms): 918 to 1,425 s each on 16 vCPUs (AMD EPYC, Intel Xeon).", "random changes to structures, with no calculation, 2 runs: 6 to 8 s each on 4 vCPUs (AMD EPYC).", "relaxations with a learned potential, and not DFT, 5 runs (90 atoms): 1 to 7 s each on one shared H100.", "r²SCAN+rVV10 relaxations of a coverage's candidates in our DFT code, with other functionals' single points, 2 runs (90 atoms): 1,560 to 2,597 s each on 16 vCPUs (AMD EPYC, AMD EPYC 9755).", "r²SCAN+rVV10 relaxations of the surfaces that products leave behind, in our DFT code, with other functionals' single points (85 atoms): 8,911 s on 32 vCPUs (AMD EPYC 9755).", "a look for atoms to remove, on the learned potential PET-MAD-S (1.6): 57 s on 32 vCPUs (AMD EPYC 9755)."]}